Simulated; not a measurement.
{"formula": "VZn6", "space_group": "Fm-3m", "property": "orbital make-up of the electronic states", "method": {"name": "r²SCAN, with Löwdin's projections of the states", "program": "our DFT code", "known_error": "In our tests on 61 crystals, our DFT code and VASP agreed within 0.05 eV on a centre and 1 point on a share nine times in ten, but another choice of orbitals often changes a share by 10 to 60% of itself, and typically moves a centre by 0.1 eV, or by 0.3 for an early metal's d and 0.7 for a metal's p."}, "notes": ["Our DFT code projects the states on free atoms' orbitals, made orthogonal by Löwdin's method, and our own script averages over energy, so counts and shares are approximate.", "A shell's centre is the mean energy of the middle 80% of its filled states, over all its element's atoms, and its marks are the means around their 10% and 90% points. Its count includes its share of the bonds, so a formally empty shell has one too.", "In our tests against measurement (in arXiv:1505.05245 and arXiv:2007.11150), r²SCAN put the d states of Zn and Cd 1.6 to 3.2 eV too high.", "Energies are from the Fermi level, and states are counted down to −17 eV. A shell may have gaps between its marks, so its centre is a mean and needn't be a level. Weight in a distant band can pull a mark far out, and the centre too.", "Densities of states are of both spins, and are converged to about 5%, except beside narrow peaks and in dips. Those at the Fermi level are averaged over about 0.1 eV, so beside a steep edge they take in its tail.", "The remaining notes are on the crystal's structure and ground state.", "r²SCAN can give a metal moments that are too large, or that the real one lacks, and can choose the wrong order."], "caution": "Some of these results are doubtful; see the notes after them.", "values": {"filled_shells": {"V 3d": {"electrons_per_atom": 4.4, "centre_eV": -1.24, "lower_mark_eV": -4.0, "upper_mark_eV": -0.4}, "Zn 3d": {"electrons_per_atom": 10.0, "centre_eV": -7.42, "lower_mark_eV": -8.0, "upper_mark_eV": -6.9}}, "states_at_the_fermi_level_per_eV_per_atom": 0.45, "mean_states_per_eV_per_atom_in_ranges_from_the_fermi_level": {"−1.5 to 0 eV": 0.56, "−0.3 to 0 eV": 0.39, "0 to 0.3 eV": 0.35, "0 to 1.5 eV": 0.37}, "shares_at_the_fermi_level_percent": {"V 3d": 56, "Zn 3d": 2, "the rest": 42}, "states_at_the_fermi_level_per_eV_per_atom_of_its_element": {"V 3d": 1.76, "Zn 3d": 0.009}}, "structure": {"cell": {"a": 7.578}, "sites": [["V", "4a", 0, 0, 0], ["Zn", "24d", 0, 0.25, 0.25]], "relaxed_in": "r²SCAN", "starting_structure": "a calculated one, made by putting other elements into a structure from the Materials Project or the Crystallography Open Database and relaxing it with the learned potential PET-OMat"}, "ground_state": {"method": "r²SCAN", "program": "our DFT code", "energy_above_hull_meV_per_atom": 44, "magnetic_order": "ferromagnetic"}, "notes_on_the_results": {"notes": ["Within 1.5 eV of the Fermi level the density of states, per eV and atom and averaged over about 0.1 eV, is highest (1.10) at −0.95 eV. It stays above half of that from −1.28 to −0.73 eV. Within 1.5 eV of the Fermi level it is lowest (0.27) at +0.25 eV.", "The rest of the states lies in shells that aren't named, such as most elements' outer s, or in no orbital, as between the atoms. At the Fermi level it is so large that the named shells are a poor description. Most metals' empty p shells aren't projected on, so their neighbours' counts and shares take in part of that weight."]}, "run_times": {"this_property": ["Our DFT code, r²SCAN single point with density of states, 2 runs (7 atoms, 15×15×15 k-mesh for the density of states, spin-polarised): 10 s (8×8×8 k-mesh) and 20 s (12×12×12 k-mesh) on 16 vCPUs (AMD EPYC)."]}}